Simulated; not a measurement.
{"formula": "Ba5Ca", "space_group": "P4/mmm", "property": "orbital make-up of the electronic states", "method": {"name": "r²SCAN, with Löwdin's projections of the states", "program": "our DFT code", "known_error": "In our tests on 61 crystals, our DFT code and VASP agreed within 0.05 eV on a centre and 1 point on a share nine times in ten, but another choice of orbitals often changes a share by 10 to 60% of itself, and typically moves a centre by 0.1 eV, or by 0.3 for an early metal's d and 0.7 for a metal's p."}, "notes": ["Our DFT code projects the states on free atoms' orbitals, made orthogonal by Löwdin's method, and our own script averages over energy, so counts and shares are approximate."], "caution": "The crystal's structure or ground state is in some doubt; see the notes after the results.", "values": {"filled_shells": null, "shares_at_the_fermi_level_percent": null}, "structure": {"cell": {"a": 4.945, "c": 15.502}, "sites": [["Ba", "1a", 0, 0, 0], ["Ba", "2g", 0, 0, 0.3498], ["Ba", "2h", 0.5, 0.5, 0.1743], ["Ca", "1d", 0.5, 0.5, 0.5]], "relaxed_in": "r²SCAN", "starting_structure": "a calculated one from the Alexandria database"}, "ground_state": {"method": "r²SCAN", "program": "our DFT code", "energy_above_hull_meV_per_atom": 0, "magnetic_order": "ferromagnetic", "kind_of_order_is_decided_in_this_method": false}, "notes_on_the_results": {"notes": ["A run for this analysis departs from the ground state's: the energy differs by over 25 meV per atom and a moment differs by 0.29 μB. So one of the two isn't converged, or they are in different states. For that reason its figures, which follow, don't count as the crystal's values. Filled states per atom, of the shells that this analysis covers, with their centre, and in brackets their mean energies around the 10% and the 90% mark: Ba 5p, 6.0 electrons at −14.70 eV (−14.89 to −14.57). Energies are from the Fermi level, and states are counted down to −17 eV. A shell may have gaps between its marks, and a little weight in a distant band can pull either one far out.", "A run for this analysis departs from the ground state's: the energy differs by over 25 meV per atom and a moment differs by 0.29 μB. So one of the two isn't converged, or they are in different states. For that reason its figures, which follow, don't count as the crystal's values. States at the Fermi level, per eV and per atom of each element: Ba 5d 0.707 and Ca 3d 0.506. So the states there are 76% Ba 5d, 11% Ca 3d and 13% in other orbitals. The d shells of Ba and Ca are wide enough to take in part of their neighbours' states, so their shares can be too high. All the states, of both spins, per eV and atom: 0.771 at the Fermi level. Below it they average 1.512 over 0.3 eV and 1.069 over 1.5 eV, and above it 1.364 and 2.128. Averaged over about 0.1 eV, the curve that gives those means has 1.531 at its own Fermi level, so the figures at the Fermi level depend much on how the states are smeared and sampled. Within 1.5 eV of the Fermi level, and averaged over about 0.1 eV, that density is highest (2.89) at +0.75 eV. It is lowest (0.54) at the lower end of that range.", "The remaining notes are on the crystal's structure and ground state.", "DFT often gives a metal weak moments that the real one lacks, so this one's may not be real."]}, "run_times": {"this_property": ["Our DFT code, r²SCAN single point with density of states, 8 runs (6 atoms, 845-point k-mesh for the density of states, spin-polarised): from 61 s (147 k-points) to 2.0 min (484 k-points) on 16 vCPUs (AMD EPYC), summing to 12 min.", "Of these, the runs added for the analysis of the shells (methods run: r²SCAN) used 95 vCPU-minutes.", "Of these, the runs added for the analysis of the Fermi level (methods run: r²SCAN) used 95 vCPU-minutes.", "A calculation may also rest on runs that weren't added for it."]}}